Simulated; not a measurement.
{"formula": "La2Ni3ZnAs4", "space_group": "P-4m2", "property": "electric field gradients and quadrupole couplings", "method": {"name": "r²SCAN", "program": "our DFT code", "known_error": "In our tests on 74 crystals, 83 quadrupole couplings of various elements lay typically 10% from the measured ones, and within 25% four times in five, though small ones can be far off."}, "notes": ["The gradients are for atoms at rest. Vzz is the tensor's principal value of largest size. A coupling is the size of eQVzz/h, for the isotope's tabulated quadrupole moment Q (Stone, IAEA, INDC(NDS)-0833, 2021). A site's number counts its element's sites in the structure's order."], "caution": "Some of these results are doubtful; see the notes after them.", "values": {"sites": {"La": {"Vzz_1e21_V_per_m2": -1.91, "asymmetry": 0.12, "isotope": "139La", "quadrupole_coupling_size_MHz": 9.52, "highest_NQR_line_MHz": 2.04}, "Ni1": {"Vzz_1e21_V_per_m2": -0.19, "asymmetry": 0.0, "isotope": "61Ni", "quadrupole_coupling_size_MHz": 0.741, "highest_NQR_line_MHz": 0.37}, "Ni2": {"Vzz_1e21_V_per_m2": -0.92, "asymmetry": 0.89, "isotope": "61Ni", "quadrupole_coupling_size_MHz": 3.59, "highest_NQR_line_MHz": 2.02}, "Zn": {"Vzz_1e21_V_per_m2": -0.78, "asymmetry": 0.0, "isotope": "67Zn", "quadrupole_coupling_size_MHz": 2.29, "highest_NQR_line_MHz": 0.687}, "As1": {"Vzz_1e21_V_per_m2": -12.1, "asymmetry": 0.0, "Vzz_axis": "along c", "isotope": "75As", "quadrupole_coupling_size_MHz": 91.0, "highest_NQR_line_MHz": 45.5}, "As2": {"Vzz_1e21_V_per_m2": -11.9, "asymmetry": 0.0, "Vzz_axis": "along c", "isotope": "75As", "quadrupole_coupling_size_MHz": 89.4, "highest_NQR_line_MHz": 44.7}, "As3": {"Vzz_1e21_V_per_m2": -5.35, "asymmetry": 0.64, "Vzz_axis": "at right angles to c", "isotope": "75As", "quadrupole_coupling_size_MHz": 40.2, "highest_NQR_line_MHz": 21.4}}}, "structure": {"cell": {"a": 4.286, "c": 9.611}, "sites": [["La", "2g", 0, 0.5, 0.2558], ["Ni", "1a", 0, 0, 0], ["Ni", "2g", 0, 0.5, 0.6096], ["Zn", "1b", 0.5, 0.5, 0], ["As", "1c", 0.5, 0.5, 0.5], ["As", "1d", 0, 0, 0.5], ["As", "2g", 0, 0.5, 0.8614]], "relaxed_in": "r²SCAN", "starting_structure": "a calculated one from the Alexandria database"}, "ground_state": {"method": "r²SCAN", "program": "our DFT code", "energy_above_hull_meV_per_atom": 53, "magnetic_order": "none"}, "notes_on_the_results": {"notes": ["By Löwdin's projections, As1's p orbital along the axis of Vzz holds 1.34 electrons, and the two across it 1.16 each on average; As2's p orbital along the axis of Vzz holds 1.34 electrons, and the two across it 1.16 each on average; As3's p orbital along the axis of Vzz holds 1.38 electrons, and the two across it 1.36 each on average. These counts move charge from anions to cations, so they compare only between sites with like neighbours, and to about 0.03 electron. In our tests an imbalance of under 0.2 electron followed the gradient poorly.", "The gradient at Ni1 and Ni2 is less sure than the known error says. In our repeats of gradients over 0.3 × 10²¹ V/m² that passed our other checks, our DFT code's and VASP's sizes differed by over a quarter at 17 of 48 sites of Ni and 12 of 44 of Ir, against 4% of all others.", "At La, Ni1, Ni2 and Zn, a coarser mesh of k-points may change the gradient by up to a quarter, or by 0.04 × 10²¹ V/m² where it is small.", "Where the asymmetry is near 1, Vzz's sign and axis say little."]}, "run_times": {"this_property": ["Our DFT code, r²SCAN single point with electric field gradients, 2 runs (10 atoms): 26 s (1,152 k-points) and 37 s (2,250 k-points) on 16 vCPUs (AMD EPYC).", "Our DFT code, r²SCAN single point (10 atoms, 486 k-points): 56 s on 4 vCPUs (AMD EPYC).", "Together these used 21 vCPU-minutes."]}}